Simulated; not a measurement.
{"formula": "ErCoGa", "space_group": "Pnma", "property": "orbital make-up of the electronic states", "method": {"name": "r²SCAN, with Löwdin's projections of the states", "program": "our DFT code", "known_error": "In our tests on 61 crystals, our DFT code and VASP agreed within 0.05 eV on a centre and 1 point on a share nine times in ten, but another choice of orbitals often changes a share by 10 to 60% of itself, and typically moves a centre by 0.1 eV, or by 0.3 for an early metal's d and 0.7 for a metal's p."}, "notes": ["Our DFT code projects the states on free atoms' orbitals, made orthogonal by Löwdin's method, and our own script averages over energy, so counts and shares are approximate.", "A shell's centre is the mean energy of the middle 80% of its filled states, over all its element's atoms, and its marks are the means around their 10% and 90% points. Its count includes its share of the bonds, so a formally empty shell has one too.", "Energies are from the Fermi level, and states are counted down to −12 eV, or −17 for Er 5d, Ga 4s and Ga 4p. A shell may have gaps between its marks, so its centre is a mean and needn't be a level. Weight in a distant band can pull a mark far out, and the centre too.", "Densities of states are of both spins, and are converged to about 5%, except beside narrow peaks and in dips. Those at the Fermi level are averaged over about 0.1 eV, so beside a steep edge they take in its tail.", "The rest of the states lies in shells that aren't named, such as most elements' outer s, or in no orbital, as between the atoms. Most metals' empty p shells aren't projected on, so their neighbours' counts and shares take in part of that weight.", "The d shell of Er is wide enough to take in part of the neighbours' states, so its weight in the filled states and at the Fermi level can be too high.", "The remaining notes are on the crystal's structure and ground state.", "Er is calculated as trivalent, with its 4f electrons held in the core, so their moment and levels are left out. Its PAW file is pslibrary's, regenerated with an added f projector that was set by agreement with VASP.", "r²SCAN puts the magnetic metals Cr, Fe and Co too low in energy beside many of their compounds, so one that has been made can seem unstable, most of all where that element is among its competing phases.", "r²SCAN can give a metal moments that are too large, or that the real one lacks, and can choose the wrong order."], "structure": {"cell": {"a": 7.095, "b": 4.377, "c": 6.77}, "sites": [["Er", "4c", 0.0209, 0.25, 0.1958], ["Co", "4c", 0.3451, 0.25, 0.9303], ["Ga", "4c", 0.1954, 0.25, 0.6047]], "relaxed_in": "r²SCAN", "starting_structure": "a measured one from the Crystallography Open Database"}, "values": {"filled_shells": {"Er 5d": {"electrons_per_atom": 2.2, "centre_eV": -2.3, "lower_mark_eV": -6.3, "upper_mark_eV": -0.4}, "Co 3d": {"electrons_per_atom": 7.8, "centre_eV": -1.93, "lower_mark_eV": -3.2, "upper_mark_eV": -0.7}, "Ga 4s": {"electrons_per_atom": 1.2, "centre_eV": -6.8, "lower_mark_eV": -8.2, "upper_mark_eV": -3.4}, "Ga 4p": {"electrons_per_atom": 2.5, "centre_eV": -2.48, "lower_mark_eV": -4.8, "upper_mark_eV": -0.6}}, "states_at_the_fermi_level_per_eV_per_atom": 0.61, "mean_states_per_eV_per_atom_in_ranges_from_the_fermi_level": {"−1.5 to 0 eV": 1.02, "−0.3 to 0 eV": 0.65, "0 to 0.3 eV": 0.61, "0 to 1.5 eV": 0.54}, "shares_at_the_fermi_level_percent": {"Co 3d": 39, "Er 5d": 33, "Ga 4p": 20, "Ga 4s": 1, "the rest": 6}, "states_at_the_fermi_level_per_eV_per_atom_of_its_element": {"Er 5d": 0.6, "Co 3d": 0.72, "Ga 4s": 0.026, "Ga 4p": 0.37}}, "ground_state": {"method": "r²SCAN", "program": "our DFT code", "energy_above_hull_meV_per_atom": 14, "magnetic_order_without_4f_moments": "antiferromagnetic"}, "notes_on_the_results": {"notes": ["Within 1.5 eV of the Fermi level the density of states, per eV and atom and averaged over about 0.1 eV, is highest (1.72) at −1.00 eV. Within 1.5 eV of the Fermi level it is lowest (0.27) at +1.10 eV."]}, "run_times": {"this_property": ["Our DFT code, r²SCAN single point with density of states (12 atoms, 240 k-points, 1,500-point k-mesh for the density of states, spin-polarised): 2.3 min on 16 vCPUs (AMD EPYC)."]}}